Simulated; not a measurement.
{"formula": "Zr(PO4)F", "space_group": "C2/c", "property": "point defect", "of": {"defect": "F on O's site", "site": ["O", "8f", 0.1553, 0.0084, 0.408]}, "method": {"name": "DD-RSH-CAM supercell at one k-point, with the atoms held where r²SCAN left them after a search in PBEsol, and corrected for its size", "program": "VASP 6.6.1, with our DFT code for the band gap and the permittivities, and pydefect 0.10.1 for the correction"}, "notes": ["VASP then ran DD-RSH-CAM on three of the defect's structures and on the perfect cell, with the atoms held. Those are the states that were stable in r²SCAN or might become so, and the hybrid hasn't tested any other charge. The valence-band top is the perfect cell's highest level, moved by r²SCAN's step from its k-point to the true top, and the gap of 8.7 eV is DD-RSH-CAM's by our DFT code. DD-RSH-CAM's share of exact exchange falls from 100% at short range to 34% at long range, which is the inverse of the crystal's electronic permittivity, and is half way between at 0.4 Å. Where a band edge is made of d levels whose shell isn't full, DD-RSH-CAM's gap can be far too wide: by 1 to 3 eV in the monoxides from MnO to NiO (Liu et al., 2020, J. Phys.: Condens. Matter 32, 015502). In our tests it is 0.7 eV too wide in TiO₂, whose shell is empty, and in LiCoO₂, whose cobalt has no moment, it is 6.5 eV where HSE06 gives 4.2.", "Only the nearest neighbours are listed, so longer bonds may be left out.", "The remaining notes are on the crystal's structure and ground state.", "The gap in r²SCAN is typically 20 to 30% too narrow, by our tests."], "caution": "Some of these results are doubtful; see the notes after them.", "structure": {"cell": {"a": 7.717, "b": 7.373, "c": 7.715, "beta": 117.81}, "sites": [["Zr", "4c", 0.25, 0.25, 0], ["P", "4e", 0, 0.1303, 0.25], ["O", "8f", 0.0978, 0.2494, 0.1585], ["O", "8f", 0.1553, 0.0084, 0.408], ["F", "4e", 0, 0.6632, 0.25]], "relaxed_in": "r²SCAN", "starting_structure": "a guess, made by putting other elements into another crystal's structure, and relaxing or resizing it with learned potentials"}, "values": {"host_band_gap_eV": 8.68, "stable_charges": [1, -1], "transition_levels": [{"charges": "+1/-1", "above_valence_band_eV": 6.4, "below_conduction_band_eV": 2.28}]}, "ground_state": {"method": "r²SCAN", "program": "our DFT code", "energy_above_hull_meV_per_atom": 7, "magnetic_order": "none"}, "notes_on_the_results": {"notes": ["Charges from +1 to −1 were calculated, in a supercell of 70 atoms whose images lie 10.7 Å apart. There, at one mean-value k-point, away from Γ, VASP relaxed 14 defect structures with PBEsol, and then, with r²SCAN, the best at each charge that the defect held. A relaxation stops, often at its first step in the second functional, once it is predicted to gain under 4 meV more in the first or 8 meV in the second, and that gain is counted. One that runs out of steps may have up to 50 meV left. The size correction (after Kumagai and Oba) uses a static permittivity of 7.9 to 10.6 by axis. Of two sites it is on the one that is lowest at a charge of +1, by 0.01 eV in PBEsol. Its other charges were started only there, and on another site its levels may differ.", "As the Fermi level rises through the gap, the defect's charge goes from +1 to −1. (+1/−1) lies 6.40 eV above the valence-band top and 2.28 eV below the conduction-band bottom. It takes more than one electron at once (negative U), and there the charge 0 lies 0.77 eV higher.", "Counting from the valence-band top, the study from r²SCAN's energies, in HSE06's gap of 6.1 eV, has (+1/−1) at 4.48 eV. That puts (+1/−1) 1.65 eV below HSE06's conduction-band bottom.", "At a charge of +1, it has 1 P at 1.63 Å and 1 Zr at 2.37 Å, where O had 1 P at 1.54 Å and 1 Zr at 2.05 Å. At a charge of −1, it has 1 Zr at 1.95 Å, where O had 1 P at 1.54 Å and 1 Zr at 2.05 Å (of which 1 P is now 2.76 Å away), and lies 1.6 Å off the site.", "At a charge of −1, DD-RSH-CAM leaves a force of 1.1 eV/Å, net of any in the perfect cell, on an atom, so that state might gain up to some tenths of an eV by relaxing."], "on_the_method": {"known_error": "This sort of defect wasn't checked systematically, but donors' levels deeper than 0.1 eV were 0.4 eV from measured ones on average, and anion vacancies' 0.2 eV."}}, "run_times": {"this_property": ["Our DFT code, r²SCAN DFPT permittivity and Born charges with their ground state (14 atoms, 45 k-points, further k-points of its own for the field's response): 13 s on 16 vCPUs (AMD EPYC).", "Our DFT code, RPA@r²SCAN dielectric matrix at one q-point with its ground state (14 atoms, 3 k-points, 810 empty bands, 150 eV screening cutoff): 14 s on 16 vCPUs (Intel Xeon).", "Our DFT code, DD-RSH-CAM single point (14 atoms, 45 k-points): 51 s on 16 vCPUs (Intel Xeon).", "Our DFT code, DD-RSH-CAM's screened stand-in single point with band energies (14 atoms, 45 k-points, bands at 5 k-points): 2.2 min on 16 vCPUs (Intel Xeon).", "Our DFT code, r²SCAN single point (14 atoms, 45 k-points): 8 s on 4 vCPUs (Intel Xeon).", "Our DFT code, HSE06 single point with band energies (14 atoms, 45 k-points, bands at 5 k-points): 53 s on 16 vCPUs (Intel Xeon).", "Our DFT code, r²SCAN single point with band energies (14 atoms, 96 k-points, bands at 4 k-points): 11 s on 4 vCPUs (Intel Xeon).", "Our DFT code, r²SCAN DFPT Γ-point phonons, permittivity and Born charges with their ground state (14 atoms, 45 k-points, further k-points of its own for the field's response): 35 s on 16 vCPUs (Intel Xeon).", "pydefect, finite-size charge corrections, 15 runs: 2 to 3 s each on 4 vCPUs, summing to 34 s.", "Its runs, timed or not, include those on the perfect crystal, and the semilocal search for the defect's structures."]}}